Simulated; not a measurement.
{"formula": "CeO2", "space_group": "Fm-3m", "property": "point defect", "of": {"defect": "interstitial H"}, "method": {"name": "HSE06 supercell at one k-point, with the atoms relaxed from where r²SCAN left them after a search in PBEsol, and corrected for its size, with r²SCAN's changes of energy in a larger supercell of 117 atoms", "program": "VASP 6.6.1, with our DFT code for the band gap and the permittivities, and pydefect 0.10.1 for the correction", "known_error": "This sort of defect wasn't checked systematically, but donors' levels deeper than 0.1 eV were 0.3 eV from measured ones on average, and anion vacancies' 0.5 eV; those tests had no larger supercell and no relaxation in the hybrid."}, "notes": ["Charges from +1 to −1 were calculated, in a supercell of 60 atoms whose images lie 10.2 Å apart. There, at one mean-value k-point, away from Γ, VASP relaxed nine defect structures with PBEsol, and then, with r²SCAN, the best at each charge that the defect held. A relaxation stops, often at its first step in the second functional, once it is predicted to gain under 4 meV more in the first or 8 meV in the second, and that gain is counted. One that runs out of steps may have up to 50 meV left. The size correction (after Kumagai and Oba) uses a static permittivity of 29.", "Only the nearest neighbours are listed, so longer bonds may be left out.", "The remaining notes are on the crystal's structure and ground state.", "The gap in r²SCAN is typically 20 to 30% too narrow, by our tests."], "caution": "Some of these results are doubtful; see the notes after them.", "values": {"host_band_gap_eV": 3.51, "stable_charges": [1, 0], "transition_levels": [{"charges": "+1/0", "above_valence_band_eV": 2.89, "below_conduction_band_eV": 0.62}], "capture_of_a_carrier": {"charge_before": 0, "captures": "hole", "zero_phonon_line_eV": 2.89, "relaxation_energy_eV": 0.68, "mean_phonon_energy_meV": 64, "huang_rhys_factor": 10.6, "classical_barrier_to_nonradiative_capture_eV": 1.8, "emission_peak_if_radiative_eV": 2.21, "emission_width_at_300_K_eV": 0.53}}, "structure": {"cell": {"a": 5.438}, "sites": [["Ce", "4a", 0, 0, 0], ["O", "8c", 0.25, 0.25, 0.25]], "relaxed_in": "r²SCAN", "starting_structure": "a measured one from the Crystallography Open Database"}, "ground_state": {"method": "r²SCAN", "program": "our DFT code", "energy_above_hull_meV_per_atom": 0, "magnetic_order": "none"}, "notes_on_the_results": {"notes": ["VASP then relaxed the perfect cell and four of the defect's structures in HSE06, on the same lattice. The perfect cell's atoms hardly moved. The valence-band top is the perfect cell's highest level, moved by r²SCAN's step from its k-point to the true top, and the gap of 3.5 eV is HSE06's by our DFT code.", "With r²SCAN, VASP also relaxed the states that are stable or nearly so in a larger supercell, of 117 atoms whose images lie 12.8 Å apart, and corrected them likewise. That changed their energies by −0.01 eV at +1, −0.01 eV at 0 and +0.01 eV at −1. HSE06 wasn't run in that cell, and its energies at those charges are given the same changes.", "As the Fermi level rises through the gap, the defect's charge goes from +1 to 0. (+1/0) lies 2.89 eV above the valence-band top and 0.62 eV below the conduction-band bottom. No negative state was found to be stable in the gap.", "Counting from the valence-band top, the study from r²SCAN's energies, in the same gap, has (+1/0) at 3.00 eV; (0/−1) unsettled at 3.45 eV. That study's energy at a charge of 0 isn't plain r²SCAN's, whose self-interaction tends to spread a carrier. The trapped electron's energy is taken from its orbital, as calculated in the same structure without that carrier.", "At a charge of +1, it has 1 O at 0.98 Å. At a charge of 0, with one unpaired electron and 88% of the atoms' spin on one Ce, it has 1 O at 0.98 Å.", "At a charge of −1 it can rearrange, but the best such structure that was found misses being stable by 0.74 eV where it comes nearest: it has 8 O at 2.43 Å and 6 Ce at 2.64 to 2.68 Å.", "The defect's own relaxation in HSE06 gained 0.02 eV at +1, 0.05 eV at 0 and 0.02 eV at −1. With self-interaction taken out, the study in r²SCAN traps an electron 0.51 eV from the conduction-band bottom, at a charge of 0. Methods can differ by half an eV or more on such a carrier, even on one structure.", "From H₂ gas at 1000 K and 1 bar, whatever else that would form, H⁺ costs −1.50 eV with the Fermi level at the valence-band top.", "At a charge of 0 the defect can capture a hole from the valence-band top, which frees 2.89 eV. The atoms then move, by 1.2 amu^½ Å in mass-weighted distance, and give 0.68 eV to phonons, so the emission peaks at 2.21 eV. Of that relaxation, 0.20 eV is the correction for the cell's size, mostly for the ions' polarisation beyond it. The motion and its forces are only those within the cell. By the forces that set off that motion, the phonons' mean energy is 64 meV, and so the Huang–Rhys factor is 11. That makes the band 0.49 eV wide at half its height in the cold, and 0.53 eV at 300 K. The two states' parabolas cross 1.8 eV up, which is the classical barrier to capture without light. Any error in HSE06's gap passes into these energies. Stiff modes rule the phonons' mean energy, so the Huang–Rhys factor is a lower bound. In our one test, HSE06 put the emission of C in GaN 0.6 eV too low.", "Much of the conduction-band bottom lies on Ce, whose 4f levels r²SCAN misplaces, so the defect's levels are less sure than usual.", "HSE06 often makes so wide a gap too narrow, by a few tenths of an eV or, in the widest, by over 2 eV, so levels may lie further from one edge or both than is given, and one just inside the true gap may be missed."]}, "run_times": {"this_property": ["Our DFT code, r²SCAN single point (3 atoms, 6×6×6 k-mesh): 2 s on 4 vCPUs (AMD EPYC).", "Our DFT code, HSE06 single point with band energies (3 atoms, 6×6×6 k-mesh, bands at 4 k-points): 15 s on 16 vCPUs (AMD EPYC).", "Our DFT code, r²SCAN single point with band energies (3 atoms, 432 k-points, bands at 4 k-points): 3 s on 4 vCPUs (AMD EPYC).", "Our DFT code, r²SCAN DFPT Γ-point phonons, permittivity and Born charges with their ground state (3 atoms, 7×7×7 k-mesh, 8×8×8 k-mesh for the field's response in a reduced basis, 12×12×12 k-mesh for the sum of the electric susceptibility): 41 s on 4 vCPUs (AMD EPYC).", "pydefect, finite-size charge corrections, 22 runs: 2 to 3 s each on 4 vCPUs, summing to 49 s.", "Its runs, timed or not, include those on the perfect crystal, and the semilocal search for the defect's structures."]}}